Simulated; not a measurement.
{"formula": "GeSi", "space_group": "F-43m", "property": "core-level binding energy in X-ray photoemission", "of": {"line": "Si 2p3/2"}, "method": {"name": "HSE06 without the valence electrons' spin–orbit coupling, with a core electron taken out of one atom in a supercell of 32 atoms, and the valence electrons relaxed (ΔSCF)", "program": "dft", "known_error": "In our tests without moments, this calculation in HSE06 missed 25 measured lines of B to Ti by 0.45 eV on average, mostly on the low side."}, "notes": ["The hole leaves the supercell charged. The DFT code adds 0.18 eV for its periodic images, with the electrons' permittivity of 13.0 that it gives in r²SCAN.", "Counted from the valence band's top, an energy tells as much of that top as of the atom's charge, and a spectrum that is counted from the Fermi level would lie higher.", "The energies are the calculation's own, with no measured line to set their scale. In the supercell, the DFT code's search for a lower state of the electrons was off. Satellites, vibrations and surfaces are left out."], "values": {"binding_energy_from_the_valence_band_top_eV": 99.21, "counted_from": "the valence band's top"}, "structure": {"cell": {"a": 5.545}, "sites": [["Ge", "4a", 0, 0, 0], ["Si", "4c", 0.25, 0.25, 0.25]], "relaxed_in": "r²SCAN", "starting_structure": "a calculated one from the Materials Project"}, "ground_state": {"method": "r²SCAN", "program": "dft", "energy_above_hull_meV_per_atom": 13, "magnetic_order": "none"}, "notes_on_the_results": {"notes": ["The same calculation in plain r²SCAN gives 101.09 eV. Part of that difference is the core's own, and alike in all of the element's crystals.", "The remaining notes are on the crystal's structure and ground state.", "At its size, the gap in r²SCAN is typically 20 to 40% too narrow, by our tests, and can be under half the real one."]}, "run_times": {"this_property": ["HSE06 single point (2 atoms, 432 k-points): 6 s on 16 vCPUs (AMD EPYC).", "r²SCAN DFPT permittivity and Born charges with their ground state (2 atoms, 9×9×9 k-mesh, 12×12×12 k-mesh for the density and further k-points of its own for the field's response): 17 s on 4 vCPUs (AMD EPYC).", "pydefect, image-charge correction: 2 s on 4 vCPUs (AMD EPYC).", "HSE06 ΔSCF core-level binding energy from a ground state and a spin-polarised core-hole run (32 atoms, 3×3×3 k-mesh): 6.8 min on 16 vCPUs (AMD EPYC).", "r²SCAN single point (2 atoms, 432 k-points): 4 s on 4 vCPUs (AMD EPYC).", "r²SCAN ΔSCF core-level binding energy from a ground state and a spin-polarised core-hole run (32 atoms, 3×3×3 k-mesh): 28 s on 16 vCPUs (AMD EPYC).", "Together these used 2.0 vCPU-hours."]}}